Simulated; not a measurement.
{"formula": "NiSb(PO4)2", "space_group": "P2_1/m", "property": "phonon spectrum", "method": {"name": "harmonic phonons by finite displacements in r²SCAN+U", "program": "Our DFT code for the forces and phonopy 4.13 for the dynamical matrices, with our own scripts for the force constants, their interpolation and the sums", "known_error": "In our tests of r²SCAN, 11 of 136 crystals with a measured structure had an imaginary mode, and in 7 crystals whose lowest mode was at 20i to 73i cm⁻¹, VASP's lay within 9 cm⁻¹ of it. Those tests had phonopy's usual interpolation, and not this one, which hasn't been tested against measurement. It's least sure for the softest sound waves, which it can make too stiff or too soft, above all in layers, chains or molecules."}, "notes": ["The force constants are from frozen waves at 8 distinct wavevectors, on a superlattice that is at least 9 Å across.", "Its magnetic state has less symmetry than its space group, as has any distortion that comes with it, which can split modes, and where it makes two kinds of one named point, the softer is listed.", "The zone's boundary is listed only where a wave doubles the cell.", "A negative frequency is an imaginary one.", "Wavevectors q are in the reciprocal axes of the conventional cell.", "The values leave out spin–orbit coupling.", "The remaining notes are on the crystal's structure and ground state.", "In our tests on oxides of divalent Mn or Ni, the gap in r²SCAN with a U was mostly too narrow, by up to 1.8 eV.", "r²SCAN+U can choose the wrong magnetic order, or give one to a crystal that really has none."], "caution": "Some of these results are doubtful; see the notes after them.", "values": {"has_imaginary_modes": true, "most_imaginary_frequency_cm-1": -191, "most_imaginary_at": "q = (1/2, 1/2, 0)", "highest_frequency_cm-1": 1266, "optical_frequencies_at_gamma_cm-1": [71, 76, 102, 122, 124, 138, 141, 144, 146, 155, 155, 155, 171, 181, 190, 193, 194, 202, 210, 212, 226, 231, 232, 251, 253, 294, 295, 297, 301, 304, 328, 347, 349, 352, 355, 361, 367, 462, 467, 502, 504, 506, 527, 530, 532, 534, 556, 564, 566, 610, 613, 621, 646, 864, 872, 899, 904, 906, 912, 921, 938, 986, 997, 1001, 1003, 1140, 1140, 1179, 1215], "frequencies_at_zone_boundary_cm-1": {"q = (1/2, 1/2, 0)": [-191, -154, 88, 88, 107, 109, 121, 126, 138, 140, 146, 150, 160, 163, 166, 166, 172, 175, 179, 181, 199, 201, 202, 203, 219, 219, 238, 239, 266, 266, 294, 294, 297, 299, 359, 361, 362, 362, 377, 377, 475, 480, 481, 482, 510, 512, 529, 530, 540, 542, 559, 560, 607, 609, 638, 639, 859, 865, 880, 880, 906, 906, 928, 929, 980, 986, 1009, 1010, 1156, 1156, 1189, 1189], "q = (1/2, 1/2, 1/2)": [-190, -155, 89, 91, 97, 98, 112, 114, 125, 127, 146, 147, 160, 160, 173, 173, 177, 181, 189, 194, 199, 200, 207, 208, 223, 223, 240, 243, 267, 267, 294, 296, 306, 307, 337, 340, 364, 365, 375, 376, 475, 478, 481, 483, 509, 511, 530, 532, 544, 544, 560, 560, 604, 606, 640, 640, 858, 865, 879, 881, 906, 907, 928, 929, 983, 988, 1007, 1009, 1154, 1155, 1190, 1190], "q = (0, 1/2, 1/2)": [-158, -138, 83, 84, 87, 87, 103, 104, 108, 109, 135, 137, 154, 155, 173, 175, 180, 182, 187, 190, 210, 211, 212, 212, 227, 230, 256, 259, 265, 266, 293, 295, 312, 313, 358, 359, 360, 363, 368, 368, 461, 466, 497, 498, 506, 508, 539, 542, 544, 546, 563, 563, 606, 608, 622, 623, 862, 868, 883, 885, 912, 914, 930, 931, 977, 982, 1001, 1002, 1139, 1139, 1192, 1192], "q = (0, 1/2, 0)": [-151, -131, 70, 70, 80, 80, 99, 100, 112, 114, 138, 140, 143, 143, 176, 176, 181, 182, 202, 204, 209, 210, 214, 215, 228, 228, 256, 256, 271, 271, 303, 304, 313, 313, 347, 347, 356, 356, 366, 367, 462, 467, 498, 499, 506, 508, 536, 538, 547, 549, 564, 564, 607, 608, 621, 622, 862, 868, 883, 885, 909, 912, 930, 931, 984, 988, 998, 998, 1139, 1139, 1192, 1192], "q = (0, 0, 1/2)": [44, 45, 49, 50, 96, 97, 124, 124, 130, 135, 140, 147, 148, 155, 168, 179, 181, 191, 197, 197, 200, 208, 209, 222, 233, 237, 246, 249, 277, 283, 289, 302, 320, 343, 345, 359, 361, 363, 364, 395, 462, 474, 487, 503, 512, 527, 530, 534, 536, 556, 564, 568, 608, 617, 642, 646, 864, 871, 901, 905, 911, 912, 922, 938, 986, 994, 1006, 1015, 1140, 1146, 1178, 1266], "q = (1/2, 0, 1/2)": [74, 79, 90, 95, 102, 106, 118, 131, 132, 145, 156, 159, 159, 166, 172, 174, 179, 181, 195, 199, 203, 209, 223, 224, 226, 230, 235, 238, 273, 283, 288, 290, 299, 314, 347, 354, 357, 361, 374, 382, 471, 482, 499, 506, 512, 521, 527, 528, 535, 552, 553, 570, 617, 619, 636, 655, 868, 874, 896, 899, 903, 917, 920, 933, 984, 995, 1035, 1036, 1156, 1156, 1182, 1205], "q = (1/2, 0, 0)": [85, 87, 90, 95, 101, 121, 131, 137, 137, 143, 147, 150, 160, 163, 168, 170, 174, 184, 190, 198, 200, 207, 215, 219, 226, 230, 240, 243, 275, 281, 284, 285, 303, 306, 353, 360, 360, 367, 376, 381, 468, 485, 490, 507, 513, 521, 524, 531, 535, 552, 553, 573, 613, 624, 638, 651, 868, 874, 896, 899, 905, 914, 920, 933, 985, 993, 1020, 1054, 1150, 1168, 1182, 1201]}, "dispersion_cm-1": {"(ζ, 0, 0)": {"ζ = 0": [0, 0, 0, 71, 76, 102, 122, 124, 138, 141, 144, 146, 155, 155, 155, 171, 181, 190, 193, 194, 202, 210, 212, 226, 231, 232, 251, 253, 294, 295, 297, 301, 304, 328, 347, 349, 352, 355, 361, 367, 462, 467, 502, 504, 506, 527, 530, 532, 534, 556, 565, 566, 610, 613, 621, 646, 864, 872, 899, 904, 906, 912, 921, 938, 986, 997, 1001, 1003, 1140, 1140, 1179, 1215], "ζ = 1/4*": [48, 52, 86, 87, 104, 116, 118, 121, 140, 142, 143, 154, 154, 158, 166, 177, 179, 181, 194, 197, 203, 211, 215, 225, 229, 230, 240, 253, 283, 283, 287, 295, 301, 320, 349, 354, 358, 366, 367, 376, 463, 476, 497, 505, 508, 525, 526, 531, 535, 555, 556, 573, 610, 621, 629, 651, 867, 873, 897, 902, 905, 913, 920, 935, 986, 997, 1011, 1025, 1146, 1154, 1178, 1213], "ζ = 1/2": [85, 87, 90, 95, 101, 121, 131, 137, 137, 143, 147, 150, 160, 163, 168, 170, 174, 184, 190, 198, 200, 207, 215, 219, 226, 230, 240, 243, 275, 281, 284, 285, 303, 306, 353, 360, 360, 367, 376, 381, 468, 485, 490, 507, 513, 521, 524, 531, 535, 552, 553, 573, 613, 624, 638, 651, 868, 874, 896, 899, 905, 914, 920, 933, 985, 993, 1020, 1054, 1150, 1168, 1182, 1201]}, "(0, ζ, 0)": {"ζ = 0": [0, 0, 0, 71, 76, 102, 122, 124, 138, 141, 144, 146, 155, 155, 155, 171, 181, 190, 193, 194, 202, 210, 212, 226, 231, 232, 251, 253, 294, 295, 297, 301, 304, 328, 347, 349, 352, 355, 361, 367, 462, 467, 502, 504, 506, 527, 530, 532, 534, 556, 565, 566, 610, 613, 621, 646, 864, 872, 899, 904, 906, 912, 921, 938, 986, 997, 1001, 1003, 1140, 1140, 1179, 1215], "ζ = 1/4*": [-52, 24, 41, 43, 71, 96, 98, 103, 120, 129, 133, 144, 158, 160, 169, 173, 174, 178, 193, 200, 206, 211, 212, 221, 224, 242, 246, 255, 274, 283, 301, 307, 309, 322, 349, 349, 353, 354, 362, 368, 462, 467, 500, 502, 503, 520, 529, 537, 539, 556, 564, 566, 608, 611, 618, 637, 870, 874, 886, 888, 909, 910, 924, 938, 984, 993, 1000, 1000, 1139, 1140, 1180, 1210], "ζ = 1/2": [-151, -131, 70, 70, 80, 80, 99, 100, 112, 114, 138, 140, 143, 143, 176, 176, 181, 182, 202, 204, 209, 210, 214, 215, 228, 228, 256, 256, 271, 271, 303, 304, 313, 313, 347, 347, 356, 356, 366, 367, 462, 467, 498, 499, 506, 508, 536, 538, 547, 549, 564, 564, 607, 608, 621, 622, 862, 868, 883, 885, 909, 912, 930, 931, 984, 988, 998, 998, 1139, 1139, 1192, 1192]}, "(0, 0, ζ)": {"ζ = 0": [0, 0, 0, 71, 76, 102, 122, 124, 138, 141, 144, 146, 155, 155, 155, 171, 181, 190, 193, 194, 202, 210, 212, 226, 231, 232, 251, 253, 294, 295, 297, 301, 304, 328, 347, 349, 352, 355, 361, 367, 462, 467, 502, 504, 506, 527, 530, 532, 534, 556, 565, 566, 610, 613, 621, 646, 864, 872, 899, 904, 906, 912, 921, 938, 986, 997, 1001, 1003, 1140, 1140, 1179, 1215], "ζ = 1/4*": [25, 25, 42, 68, 73, 104, 123, 125, 136, 137, 143, 146, 151, 156, 158, 176, 180, 191, 194, 196, 202, 208, 210, 225, 233, 234, 249, 251, 288, 291, 291, 300, 311, 336, 345, 355, 360, 361, 365, 376, 462, 470, 495, 503, 510, 527, 530, 533, 535, 556, 563, 568, 608, 616, 629, 648, 864, 872, 900, 906, 907, 913, 921, 938, 986, 995, 1004, 1009, 1140, 1143, 1178, 1240], "ζ = 1/2": [44, 45, 49, 50, 96, 97, 124, 124, 130, 135, 140, 147, 148, 155, 168, 179, 181, 191, 197, 197, 200, 208, 209, 222, 233, 237, 246, 249, 277, 283, 289, 302, 320, 343, 345, 359, 361, 363, 364, 395, 462, 474, 487, 503, 512, 527, 530, 534, 536, 556, 564, 568, 608, 617, 642, 646, 864, 871, 901, 905, 911, 912, 922, 938, 986, 994, 1006, 1015, 1140, 1146, 1178, 1266]}}, "density_of_states": {"bin_width_cm-1": 100, "percent_of_modes": [5, 21, 16, 12, 5, 12, 6, 0, 5, 9, 3, 5, 1], "percent_imaginary": 1.5}, "mean_frequency_cm-1": null, "zero_point_energy_meV_per_atom": null, "vibrational_entropy_J_per_K_mol_atoms": null, "isochoric_heat_capacity_J_per_K_mol_atoms": null}, "structure": {"cell": {"a": 4.794, "b": 6.113, "c": 9.815, "beta": 93.14}, "sites": [["Ni", "2e", 0.0892, 0.25, 0.2261], ["Sb", "2e", 0.4214, 0.25, 0.714], ["P", "2e", 0.6506, 0.25, 0.4112], ["P", "2e", 0.8763, 0.25, 0.9106], ["O", "2e", 0.1883, 0.25, 0.882], ["O", "2e", 0.3372, 0.25, 0.392], ["O", "2e", 0.7348, 0.25, 0.5646], ["O", "2e", 0.8418, 0.25, 0.0607], ["O", "4f", 0.282, 0.5552, 0.1668], ["O", "4f", 0.209, 0.5553, 0.6627]], "relaxed_in": "r²SCAN+U (U = 2.4 eV on Ni)", "starting_structure": "a calculated one from the Materials Project"}, "ground_state": {"method": "r²SCAN+U", "program": "our DFT code", "energy_above_hull_meV_per_atom": 118, "magnetic_order": "antiferromagnetic"}, "notes_on_the_results": {"notes": ["For the interpolation, each force constant is shared among its pair's periodic images, with weights that fall as the seventh power of their distance, and the shares are then adjusted to meet Born and Huang's conditions of rotational invariance and zero stress. That leaves the modes at the superlattice's own wavevectors as they were calculated.", "No Born charges could be had, so the LO–TO splitting is left out near Γ, and the top of each band of modes may be too low. So may the highest frequency, and any gap between the bands may be too wide or not be real.", "There are imaginary modes at 4 of the 8 wavevectors that were calculated. The lowest calculated mode is 191i cm⁻¹ at q = (1/2, 1/2, 0). It has 89% of its kinetic energy on O. O moves furthest. So the crystal would distort at 0 K, unless zero-point motion prevents it. Heat can make such a structure stable, which harmonic phonons can't show.", "The sums over the modes don't count as values, since they need every mode to be real. With every imaginary mode, which is 1.5% of all, taken as a real one of the same size, the sums over the zone give a mean frequency of 459 cm⁻¹, a zero-point energy of 85.3 meV per atom, and at 298 K an entropy of 17.7 and a heat capacity of 16.9 J/(K·mol of atoms). The lowest gap in the spectrum runs from 395 to 460 cm⁻¹.", "The forces are those of its calculated antiferromagnetic order at 0 K.", "The dispersion's lines are in the reciprocal axes of the conventional cell, and run from Γ up to the wave that doubles the primitive cell. A point with * is interpolated, which is least sure for the lowest branches, and can make a real mode imaginary, or an imaginary one real. On a superlattice under 10 Å across, a low mode with * can be off by half or more, as one was in our test of HfVGe. The moments make some equivalent directions unlike. Each line is only one of those, and its indices don't say which. Without the LO–TO splitting, its longitudinal modes may be too low at ζ = 0, and any interpolated point is less sure.", "The remaining notes are on the crystal's structure and ground state.", "In its magnetic order, a distortion strains the crystal by up to 0.2% and shifts atoms by up to 0.03 Å, which is averaged out in the structure that is given."]}, "run_times": {"this_property": ["Our DFT code, r²SCAN+U single point, 334 runs (spin-polarised): from 1.8 min (48 atoms, 120 k-points) to 20 min (96 atoms, 60 k-points) on 16 vCPUs, summing to 50 h.", "Our DFT code, PBEsol+U single point, 3 runs (48 atoms, spin-polarised): from 15 s (18 k-points) to 1.8 min (150 k-points) on 16 vCPUs (Intel Xeon), summing to 2.4 min.", "Our DFT code, PBEsol+U search for the lowest filling of the orbitals (48 atoms, 6 k-points, spin-polarised, light settings): 6.8 min on 4 vCPUs (Intel Xeon).", "Our DFT code, PBEsol+U relaxation (48 atoms, 64 k-points, spin-polarised, 7 steps): 2.0 min on 16 vCPUs (Intel Xeon).", "Our DFT code, PBEsol+U single point with band energies (48 atoms, 150 k-points, bands at 245 k-points, spin-polarised): 6.0 min on 16 vCPUs (Intel Xeon).", "phonopy, phonon spectrum and thermal properties from given force constants (24 atoms): 5 s on 4 vCPUs (AMD EPYC).", "phonopy, phonon spectrum and thermal properties from given force constants (24 atoms): 16 s on 1 vCPU (Intel Xeon).", "phonopy, phonon density of states from given force constants (24 atoms): 5 s on 1 vCPU (Intel Xeon).", "phonopy, phonon dispersion from given force constants (24 atoms): 1 s on 1 vCPU (Intel Xeon).", "Together these used 796 vCPU-hours."]}}